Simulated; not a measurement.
{"formula": "BaAu10Sb", "space_group": "Pmmm", "property": "electric field gradients and quadrupole couplings", "method": {"name": "r²SCAN", "program": "dft", "known_error": "These runs use's own PAW data, which differ from the ground state's."}, "notes": ["The gradients are for atoms at rest. Vzz is the tensor's principal value of largest size. A coupling is the size of eQVzz/h, for the isotope's tabulated quadrupole moment Q (Stone, IAEA, INDC(NDS)-0833, 2021). A site's number counts its element's sites in the structure's order.", "Spin–orbit coupling is left out, which can move the gradients at and beside Au and Sb. In our tests it moved some heavy elements' by next to nothing, and Bi's in Bi₂Se₃ by over half."], "caution": "Some of these results are doubtful; see the notes after them.", "values": {"sites": {"Ba": {"Vzz_1e21_V_per_m2": 7.32, "asymmetry": 0.4, "isotope": "137Ba", "quadrupole_coupling_size_MHz": 41.8, "highest_NQR_line_MHz": 21.4}, "Au1": {"Vzz_1e21_V_per_m2": 17.5, "asymmetry": 0.82, "Vzz_axis": "along b", "isotope": "197Au", "quadrupole_coupling_size_MHz": 231, "highest_NQR_line_MHz": 128}, "Au2": {"Vzz_1e21_V_per_m2": -28.8, "asymmetry": 0.6, "Vzz_axis": "along c", "isotope": "197Au", "quadrupole_coupling_size_MHz": 381, "highest_NQR_line_MHz": 201}, "Au3": {"Vzz_1e21_V_per_m2": -21.7, "asymmetry": 0.25, "Vzz_axis": "along a", "isotope": "197Au", "quadrupole_coupling_size_MHz": 287, "highest_NQR_line_MHz": 145}, "Au4": {"Vzz_1e21_V_per_m2": -23.8, "asymmetry": 0.03, "Vzz_axis": "along a", "isotope": "197Au", "quadrupole_coupling_size_MHz": 315, "highest_NQR_line_MHz": 157}, "Au5": {"Vzz_1e21_V_per_m2": 22.0, "asymmetry": 0.95, "Vzz_axis": "at 86° to its shortest bond (to Au)", "isotope": "197Au", "quadrupole_coupling_size_MHz": 291, "highest_NQR_line_MHz": 166}, "Sb": {"Vzz_1e21_V_per_m2": -15.8, "asymmetry": 0.39, "isotope": "121Sb", "quadrupole_coupling_size_MHz": 207, "highest_NQR_line_MHz": 60.4}}}, "structure": {"cell": {"a": 4.63, "b": 5.664, "c": 9.775}, "sites": [["Ba", "1a", 0, 0, 0], ["Au", "1d", 0.5, 0, 0.5], ["Au", "1f", 0.5, 0.5, 0], ["Au", "2q", 0, 0, 0.3446], ["Au", "2r", 0, 0.5, 0.1925], ["Au", "4v", 0.5, 0.2457, 0.247], ["Sb", "1g", 0, 0.5, 0.5]], "relaxed_in": "r²SCAN", "starting_structure": "a calculated one from the Alexandria database"}, "ground_state": {"method": "r²SCAN", "program": "dft", "energy_above_hull_meV_per_atom": 82, "magnetic_order": "none"}, "notes_on_the_results": {"notes": ["By Löwdin's projections in the DFT code, Au2's d orbitals hold 9.74 electrons, and dxy + dx²−y² − (dxz + dyz)/2 − dz² is +0.03, with z along the axis of Vzz; Au4's d orbitals hold 9.73 electrons, and dxy + dx²−y² − (dxz + dyz)/2 − dz² is +0.01, with z along the axis of Vzz; Au5's d orbitals hold 9.74 electrons, and dxy + dx²−y² − (dxz + dyz)/2 − dz² is −0.04, with z along the axis of Vzz. These counts move charge from anions to cations, so they compare only between sites with like neighbours, and to about 0.03 electron. A positive imbalance makes Vzz more positive, but uneven p orbitals, which aren't counted, often outweigh it.", "The gradient at Au1, Au2, Au3, Au4 and Au5 is less sure than the known error says. Those of linear gold(I) were 11 to 38% too small, and those of square-planar gold(III) up to 1.9 mm/s off, most of all where the measured one is near zero.", "At Ba and Sb, a coarser mesh of k-points may change the gradient by up to a quarter, or by 0.04 × 10²¹ V/m² where it is small.", "Where the asymmetry is near 1, Vzz's sign and axis say little."]}, "run_times": {"this_property": ["r²SCAN single point with electric field gradients (12 atoms, 770 k-points): 93 s on 4 vCPUs (Intel Xeon).", "r²SCAN single point with electric field gradients on a coarser k-mesh as a check (12 atoms, 360 k-points): 27 s on 4 vCPUs (Intel Xeon).", "r²SCAN single point (12 atoms, 360 k-points): 31 s on 16 vCPUs (Intel Xeon).", "Together these used 16 vCPU-minutes."]}}